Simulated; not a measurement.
{"formula": "CuCl2", "space_group": "C2/m", "property": "relaxed structure and ground state", "method": {"name": "optB88-vdW", "program": "VASP 6.6.1", "in_general": "The crystal is relaxed with density functional theory in VASP, a plane-wave PAW code, using optB88-vdW, a nonlocal van der Waals functional, with spin. DFT starts from a learned potential's guess (PET-MAD or PET-OMat) where that lies near the starting structure, and from the starting structure too where the guess goes far. A few collinear magnetic orders are tried wherever a moment survives, and the relaxation keeps the starting symmetry unless such an order lowers it. All this is at 0 K, for perfectly ordered crystals, without zero-point energy, spin–orbit coupling or a Hubbard U. VASP gives the energies, forces and stresses, and our own optimiser moves the atoms and the cell, with the stress corrected for the finite cutoff."}, "caution": "Some of these results are doubtful; see the notes after them.", "structure": {"cell": {"a": 6.963, "b": 3.316, "c": 6.659, "beta": 121.31}, "sites": [["Cu", "2a", 0, 0, 0], ["Cl", "4i", 0.2674, 0, 0.758]], "relaxed_in": "optB88-vdW", "starting_structure": "a measured one from the Crystallography Open Database", "before_relaxation": {"space_group": "C2/m", "cell": {"a": 6.904, "b": 3.299, "c": 6.635, "beta": 119.5}, "sites": [["Cu", "2a", 0, 0, 0], ["Cl", "4i", 0.2754, 0, 0.7706]]}}, "values": {"volume_Å3_per_atom": 21.89, "density_g_per_cm3": 3.4, "formation_energy_eV_per_atom": -0.723, "band_gap_eV": 0.42, "least_direct_gap_eV": 0.55, "magnetic_order": "antiferromagnetic", "net_spin_moment_μB_per_formula_unit": 0.0, "largest_atomic_spin_moment_μB": 0.46}, "measured": ["Measured at an unlisted temperature: a = 6.904 Å, b = 3.299 Å, c = 6.635 Å and β = 119.50° (Burns and Hawthorne, American Mineralogist 78, 187, 1993; COD 9001506). The relaxed volume is 0.1% smaller. In the measured cell, the relaxed fractional coordinates put every atom within 0.08 Å of its measured place."], "notes_on_the_results": {"notes": ["Relaxed CuCl₂: space group C2/m, 3 atoms in the primitive cell, 21.89 Å³ per atom, 3.40 g/cm³", "Neighbours: Cu has 6 Cl (4 at 2.29 and 2 at 3.03 Å). Cl has 3 Cu (2 at 2.29 and 1 at 3.03 Å, the nearest two 93° apart). The shortest Cu–Cu distance is 3.32 Å.", "The strongest bonds, judged by their lengths, form chains, and the shortest contact between those is Cu–Cl at 3.03 Å.", "Formation energy: −0.723 eV per atom, from fcc Cu (space group Fm-3m) and Cl₂ molecules.", "Magnetism: antiferromagnetic, with no net moment. Spins are opposed in half of the Cu–Cu pairs at 3.32 Å and in 3/4 at 3.86 Å. The moments within atomic spheres, whose radii are about 0.4 of each atom's shortest bond and so grow with it, are Cu ±0.46; Cl ±0.17 and 0.00 μB.", "This is the lowest state found from ten collinear starts. On the structure relaxed from parallel spins, rougher runs with fewer k-points give the states these energies in meV per Cu, by the share of Cu–Cu pairs that are opposed: this order (half at 3.34 Å, 3/4 at 3.84 Å and 1/4 at 5.94 Å), −25; half at 3.34 Å, 1/4 at 3.84 Å and 1/4 at 5.94 Å, −25; half at 3.34 Å, 3/4 at 3.84 Å and 3/4 at 5.94 Å, −24; none at 3.34 Å, none at 3.84 Å and all at 5.94 Å, −10.9; parallel, 0; all at 3.34 Å, half at 3.84 Å and half at 5.94 Å, +2.6. With each relaxed and with the full k-points, this state lies 28 meV per Cu below parallel spins. The list leaves out further states, from −10.4 up. In the list, the state at 0 is a metal.", "By our own fit to the orders' energies, the couplings compete. So a non-collinear order, which this search leaves out, is likely to be lower.", "This order strains the crystal by up to 0.4% and shifts atoms by up to 0.02 Å, which is averaged out in the structure above.", "Band gap (optB88-vdW): 0.42 eV, indirect. The least direct gap is 0.55 eV. That is in the zone of the magnetic cell, which is 4 times as large as the crystal's primitive cell and folds its bands."]}, "run_times": {"this_calculation": ["VASP, optB88-vdW single point, 16 runs (light settings): from 15 s (3 atoms, 81 k-points, spin-polarised) to 2.9 min (12 atoms, 64 k-points, spin-polarised) on 16 vCPUs, summing to 19 min.", "The learned potential PET-OMat, finite-difference Hessian to precondition DFT's relaxation, 6 runs: from 5 s (3 atoms) to 8 s (6 atoms) on 4 vCPUs, summing to 40 s.", "VASP, optB88-vdW relaxation, 6 runs (spin-polarised): from 94 s (3 atoms, 144 k-points, 5 steps) to 15 min (12 atoms, 120 k-points, 3 steps) on 16 vCPUs (AMD EPYC), summing to 50 min.", "VASP, optB88-vdW single point with band energies (12 atoms, 120 k-points, bands at 445 k-points, spin-polarised): 9.4 min on 16 vCPUs (AMD EPYC).", "Together these used 21 vCPU-hours."]}}